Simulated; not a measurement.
{"series": "Wet etching by peracetic acid, as an oxidant, with 3 further water molecules: MH₂(OH)–M′H₃", "what_changes": "the elements M and M′", "about": "These values are gathered from the members' own records, and the series may have further members that aren't given here. A pair of members is compared in the methods that have both. The methods disagree on it if two put it in opposite orders, each by more than any stated margin, and it's otherwise too close to tell if one is within that margin. Signs are counted likewise. A percentage is null where the mean size is within the margin. Agreement between methods doesn't show that they're right.", "quantities": [{"quantity": "the free-energy barrier at 25 °C, in kJ/mol, as the largest rise from the separate reactants, their complex or an intermediate", "methods_and_checks": ["Each cluster is a free molecule, whose name gives the bond that breaks after a dash, or as atoms 1 and 2 of its SMILES, and one step's rate isn't a film's etch rate. The functionals' values are def2-TZVPD single points by PySCF 2.15.1, in SMD water unless another continuum is named, on B3LYP-D4's structures, which a learned potential proposed, and with B3LYP-D4's vibrations. Any CCSD(T) is Psi4 1.11's DLPNO, with MP2's correction to the basis limit and ωB97M-V's solvation. The separate reactants are the cluster alone, and the etchant with its waters, each at 1 mol/L but for water, which is pure. Every method's barrier is along the path whose top is the lowest found by ωB97M-V, though it may start from a minimum beside that path, and every method's highest free energy is on that same path, which needn't be the lowest by the other methods. These calculations missed their check against measurements. ωB97M-V's barriers are 13 kJ/mol (17%) off on average for molecules in water, and order 49 of 53 clearly different pairs rightly, but its differences are about as far off as the measured ones are large. Against films' etch rates it's 27 kJ/mol (30%) off for Si, Ge and their compounds, and 44 (54%) too low for metals' oxides. It orders only 24 of 35 clear pairs of films rightly, and wrongly makes nitride faster than silica in dilute HF, and Ge slower than Si in H₂O₂.", "In our oxidations by peroxides, ωB97M-V is on average 14 kJ/mol (about 12% of the barrier) above CCSD(T) at 100 highest saddles whose O–O is over 1.7 Å, by up to 49, but on average level with it at 292 shorter ones. So a barrier with a long O–O is probably too high, and its choice between two mechanisms with unlike O–O lengths is unreliable.", "The products' complex is the lowest oxidised form that was found, which may lie further steps beyond the last saddle."], "members": [{"member": "SiH₂(OH)–SiH₃", "note": "Oxidation in several steps.", "ωB97M-V": 84.6, "PBE0-D3(BJ)": 74.0, "r²SCAN-D4": 54.1, "LC-ωPBE-D3(BJ)": 101.8, "ωB97M-V in C-PCM": 91.7}, {"member": "SiH₂(OH)–GeH₃", "note": "Oxidation in several steps.", "ωB97M-V": 81.2, "PBE0-D3(BJ)": 69.8, "r²SCAN-D4": 57.3, "LC-ωPBE-D3(BJ)": 102.1, "ωB97M-V in C-PCM": 85.6}, {"member": "GeH₂(OH)–SiH₃", "note": "Oxidation in several steps.", "ωB97M-V": 79.5, "PBE0-D3(BJ)": 73.5, "r²SCAN-D4": 66.9, "LC-ωPBE-D3(BJ)": 101.7, "ωB97M-V in C-PCM": 81.4}, {"member": "GeH₂(OH)–GeH₃", "note": "Oxidation in several steps. Its record lists a doubt.", "ωB97M-V": 109.7, "PBE0-D3(BJ)": 91.4, "r²SCAN-D4": 63.6, "LC-ωPBE-D3(BJ)": 135.2, "ωB97M-V in C-PCM": 115.0}, {"member": "SiH₂(OH)–SnH₃", "note": "Oxidation in several steps. Its record lists a doubt.", "ωB97M-V": 72.7, "PBE0-D3(BJ)": 63.5, "r²SCAN-D4": 48.6, "LC-ωPBE-D3(BJ)": 77.6, "ωB97M-V in C-PCM": 85.1}, {"member": "GeH₂(OH)–SnH₃", "note": "Oxidation in one step. Its record lists a doubt.", "ωB97M-V": 114.2, "PBE0-D3(BJ)": 107.6, "LC-ωPBE-D3(BJ)": 132.5, "ωB97M-V in C-PCM": 124.9}]}, {"quantity": "the path's highest free energy above the separate reactants at 25 °C, in kJ/mol", "methods_and_checks": ["Each cluster is a free molecule, whose name gives the bond that breaks after a dash, or as atoms 1 and 2 of its SMILES, and one step's rate isn't a film's etch rate. The functionals' values are def2-TZVPD single points by PySCF 2.15.1, in SMD water unless another continuum is named, on B3LYP-D4's structures, which a learned potential proposed, and with B3LYP-D4's vibrations. Any CCSD(T) is Psi4 1.11's DLPNO, with MP2's correction to the basis limit and ωB97M-V's solvation. The separate reactants are the cluster alone, and the etchant with its waters, each at 1 mol/L but for water, which is pure. Every method's barrier is along the path whose top is the lowest found by ωB97M-V, though it may start from a minimum beside that path, and every method's highest free energy is on that same path, which needn't be the lowest by the other methods. These calculations missed their check against measurements. ωB97M-V's barriers are 13 kJ/mol (17%) off on average for molecules in water, and order 49 of 53 clearly different pairs rightly, but its differences are about as far off as the measured ones are large. Against films' etch rates it's 27 kJ/mol (30%) off for Si, Ge and their compounds, and 44 (54%) too low for metals' oxides. It orders only 24 of 35 clear pairs of films rightly, and wrongly makes nitride faster than silica in dilute HF, and Ge slower than Si in H₂O₂.", "In our oxidations by peroxides, ωB97M-V is on average 14 kJ/mol (about 12% of the barrier) above CCSD(T) at 100 highest saddles whose O–O is over 1.7 Å, by up to 49, but on average level with it at 292 shorter ones. So a barrier with a long O–O is probably too high, and its choice between two mechanisms with unlike O–O lengths is unreliable.", "The products' complex is the lowest oxidised form that was found, which may lie further steps beyond the last saddle."], "members": [{"member": "SiH₂(OH)–SiH₃", "ωB97M-V": 84.6, "PBE0-D3(BJ)": 74.0, "r²SCAN-D4": 54.1, "LC-ωPBE-D3(BJ)": 101.8, "ωB97M-V in C-PCM": 91.7}, {"member": "SiH₂(OH)–GeH₃", "ωB97M-V": 81.2, "PBE0-D3(BJ)": 69.8, "r²SCAN-D4": 57.3, "LC-ωPBE-D3(BJ)": 102.1, "ωB97M-V in C-PCM": 85.6}, {"member": "GeH₂(OH)–SiH₃", "ωB97M-V": 79.5, "PBE0-D3(BJ)": 73.5, "r²SCAN-D4": 66.9, "LC-ωPBE-D3(BJ)": 101.7, "ωB97M-V in C-PCM": 81.4}, {"member": "GeH₂(OH)–GeH₃", "ωB97M-V": 109.7, "PBE0-D3(BJ)": 91.4, "r²SCAN-D4": 63.6, "LC-ωPBE-D3(BJ)": 135.2, "ωB97M-V in C-PCM": 115.0}, {"member": "SiH₂(OH)–SnH₃", "ωB97M-V": 72.7, "PBE0-D3(BJ)": 63.5, "r²SCAN-D4": 48.6, "LC-ωPBE-D3(BJ)": 77.6, "ωB97M-V in C-PCM": 85.1}, {"member": "GeH₂(OH)–SnH₃", "ωB97M-V": 114.2, "PBE0-D3(BJ)": 107.6, "LC-ωPBE-D3(BJ)": 132.5, "ωB97M-V in C-PCM": 124.9}]}, {"quantity": "the free energy of the whole reaction with the neutral reagent, between separate molecules with no explicit water at 25 °C, in kJ/mol", "methods_and_checks": ["Each cluster is a free molecule, whose name gives the bond that breaks after a dash, or as atoms 1 and 2 of its SMILES, and one step's rate isn't a film's etch rate. The functionals' values are def2-TZVPD single points by PySCF 2.15.1, in SMD water unless another continuum is named, on B3LYP-D4's structures, which a learned potential proposed, and with B3LYP-D4's vibrations. Any CCSD(T) is Psi4 1.11's DLPNO, with MP2's correction to the basis limit and ωB97M-V's solvation. The separate reactants are the cluster alone, and the etchant with its waters, each at 1 mol/L but for water, which is pure.", "Against eight measured equilibria, ωB97M-V's net reactions are 28 kJ/mol (109%) too favourable for the four in which HF replaces a borate's OH, and 6 (47%) off on average for the rest."], "members": [{"member": "SiH₂(OH)–SiH₃", "ωB97M-V": -540.4, "PBE0-D3(BJ)": -511.4, "r²SCAN-D4": -519.3, "LC-ωPBE-D3(BJ)": -529.2, "CCSD(T)": -547.4, "ωB97M-V in C-PCM": -540.6}, {"member": "SiH₂(OH)–GeH₃", "ωB97M-V": -464.9, "PBE0-D3(BJ)": -440.8, "r²SCAN-D4": -445.0, "LC-ωPBE-D3(BJ)": -458.6, "CCSD(T)": -468.9, "ωB97M-V in C-PCM": -460.0}, {"member": "GeH₂(OH)–SiH₃", "ωB97M-V": -454.2, "PBE0-D3(BJ)": -430.9, "r²SCAN-D4": -436.2, "LC-ωPBE-D3(BJ)": -448.9, "CCSD(T)": -459.7, "ωB97M-V in C-PCM": -450.5}, {"member": "GeH₂(OH)–GeH₃", "ωB97M-V": -374.1, "PBE0-D3(BJ)": -355.2, "r²SCAN-D4": -358.2, "LC-ωPBE-D3(BJ)": -373.4, "CCSD(T)": -378.7, "ωB97M-V in C-PCM": -368.9}, {"member": "SiH₂(OH)–SnH₃", "ωB97M-V": -461.5, "PBE0-D3(BJ)": -436.7, "r²SCAN-D4": -444.3, "LC-ωPBE-D3(BJ)": -456.9, "CCSD(T)": -471.2, "ωB97M-V in C-PCM": -452.4}, {"member": "GeH₂(OH)–SnH₃", "ωB97M-V": -361.9, "PBE0-D3(BJ)": -342.7, "r²SCAN-D4": -348.7, "LC-ωPBE-D3(BJ)": -363.4, "CCSD(T)": -371.9, "ωB97M-V in C-PCM": -354.5}], "agreement": {"margin": 4.0, "all methods": {"on_each_member's_sign": {"agree": 6, "disagree": 0}, "on_each_pair's_order": {"agree": 13, "disagree": 0, "too_close_to_tell": 2}}, "PBE0-D3(BJ) against ωB97M-V": {"on_each_member's_sign": {"agree": 6, "disagree": 0}, "on_each_pair's_order": {"agree": 14, "disagree": 0, "too_close_to_tell": 1}, "mean_difference": 23.2, "mean_absolute_difference_as_percent_of_the_mean_size": 5.2, "mean_absolute_difference_in_changes_between_members_as_percent_of_their_mean_size": 5.8}, "r²SCAN-D4 against ωB97M-V": {"on_each_member's_sign": {"agree": 6, "disagree": 0}, "on_each_pair's_order": {"agree": 14, "disagree": 0, "too_close_to_tell": 1}, "mean_difference": 17.6, "mean_absolute_difference_as_percent_of_the_mean_size": 4.0, "mean_absolute_difference_in_changes_between_members_as_percent_of_their_mean_size": 4.5}, "LC-ωPBE-D3(BJ) against ωB97M-V": {"on_each_member's_sign": {"agree": 6, "disagree": 0}, "on_each_pair's_order": {"agree": 14, "disagree": 0, "too_close_to_tell": 1}, "mean_difference": 4.43, "mean_absolute_difference_as_percent_of_the_mean_size": 1.1, "mean_absolute_difference_in_changes_between_members_as_percent_of_their_mean_size": 6.9}, "CCSD(T) against ωB97M-V": {"on_each_member's_sign": {"agree": 6, "disagree": 0}, "on_each_pair's_order": {"agree": 14, "disagree": 0, "too_close_to_tell": 1}, "mean_difference": -6.8, "mean_absolute_difference_as_percent_of_the_mean_size": 1.5, "mean_absolute_difference_in_changes_between_members_as_percent_of_their_mean_size": 4.0}, "ωB97M-V in C-PCM against ωB97M-V": {"on_each_member's_sign": {"agree": 6, "disagree": 0}, "on_each_pair's_order": {"agree": 13, "disagree": 0, "too_close_to_tell": 2}, "mean_difference": 5.02, "mean_absolute_difference_as_percent_of_the_mean_size": 1.1, "mean_absolute_difference_in_changes_between_members_as_percent_of_their_mean_size": 4.9}}}]}